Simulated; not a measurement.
{"material": "amorphous SiO₂/largely crystalline HfO₂ with an oxide layer of 75% B and 25% Ga", "family": "dipole layers between amorphous silica and largely crystalline hafnia", "design": {"dopant": "B", "codopant": "Ga", "share": 25}, "added_cations_1e14_per_cm2": {"B": 5.44, "Ga": 1.81}, "method": "Learned potentials made this structure. NEP89 quenched the two films, and PET-MAD relaxed them, and then, with every mass set to 25 u, melted the middle of the stack at 5000 K, held it at 3200 K for 4.5 ps, cooled it to 1400 K in 9 ps and then to 100 K, and relaxed it. r²SCAN at 500 eV (PAW, Γ point, dipole correction) then relaxed it for up to 12 steps, towards 0.12 eV/Å. Atoms tagged 0 stayed where the potentials put them, and those tagged 2 moved as one body. The undoped stacks' and crystalline oxides' values were calculated beforehand in the DFT code, with the same PAW files. A threshold shift is the vacuum step of a blank, which is the same stack with a layer of HfO₂, less this stack's.", "check_against_measurements": "This method missed its check: for six elements, differences between mean shifts were 0.32 V off, where 0.25 was allowed and predicting no change gives 0.44. That supports a large change's direction, and not its size. The other quantities are unchecked. No measured shift was compared for B. No measured shift was compared for Ga.", "limits": "There is no silicon channel, gate metal or fixed charge, and the layer was put at the interface by hand. The potentials have no explicit long-range electrostatics. PET-MAD's energies favour large dipoles more than r²SCAN's do, so it probably exaggerates differences between layers. The slab's free faces can set its gap. The melt's height is fixed by an assumed volume for each oxide, which the added thickness mostly repeats.", "note": "This is one small glass. Its step scatters from glass to glass by 0.6 to 1.2 V, depending on the layer, so only the mean of many is a prediction. A state's shares are as the DFT code divides it among the atoms, and another division would give other shares.", "zero_of_the_shifts": "The blank only adds HfO₂ to HfO₂, which should shift nothing, yet its vacuum step lies 0.26 ± 0.05 V from that of the stack with no layer, for an unknown cause. So the zero of these shifts is unsure by about that much, and those from the blank were mostly more negative than the measured ones.", "threshold_shift_of_all_cells_V": {"mean": 0.026, "standard_error": 0.08, "cells": 128, "mean_from_the_stack_with_no_layer": 0.29}, "r2SCAN": {"vacuum_step_hafnia_less_silica_eV": -2.409, "slab_gap_eV": 3.457, "highest_filled_state_shares": {"Si": 0.02, "O": 0.95, "Hf": 0.0, "Ga": 0.01, "B": 0.02}, "lowest_empty_state_shares": {"Si": 0.0, "O": 0.37, "Hf": 0.62, "Ga": 0.0, "B": 0.01}, "threshold_shift_V": 0.869, "largest_force_left_eV_per_angstrom": 0.082, "dopants": {"B": {"effective_coordination_number": 2.92, "oxygen_bond_angstrom": 1.368, "share_of_its_oxygens_on_Si": 0.27, "share_of_its_oxygens_on_Hf": 0.53}, "Ga": {"effective_coordination_number": 3.91, "oxygen_bond_angstrom": 1.839, "share_of_its_oxygens_on_Si": 0.38, "share_of_its_oxygens_on_Hf": 0.5}}, "Si_O_Si_bridges": 42, "oxygens_on_one_Si": 12, "O_O_bonds": 0}, "structure_from_the_learned_potentials": {"cell_angstrom": [10.5, 10.5, 29.0], "elements": "Si O Si O O O O Si Si Si O Si Si O O O O O Si O O O Si Si O O Si O O Si Si O Si O O O O O Si O O Si O O O O O Si Si O O O O Si Si O O O O O O Si Si O O O O Si O Si O O O Hf Hf O Hf Hf O Hf Hf O O O O O O O O O Hf Hf Hf O O O O O O O Hf Hf Hf Hf O O O O Hf O O O Hf O O Hf O O O O O Hf O O O O O Hf O O O O Hf O Hf Hf Hf Hf O O O O O Hf O Ga B B O O B O O O O O B O Ga B B O O O", "tags": "11111001000011011001110101010110000100111000010100101100000111001011101122211121121121111122211112121112121211111212221211212212111211111211122111111111111111111111", "positions_angstrom": [[7.567, 5.794, 9.86], [0.359, 10.025, 12.372], [1.74, 4.17, 10.606], [1.36, 1.651, 13.844], [7.221, 0.388, 9.84], [4.228, 0.771, 6.052], [3.615, 0.023, 8.407], [10.484, 6.52, 10.205], [8.544, 1.323, 6.168], [1.654, 8.799, 6.673], [7.317, 7.693, 6.15], [6.32, 3.353, 6.204], [6.39, 5.785, 12.584], [7.603, 4.158, 9.577], [10.498, 6.438, 8.594], [6.445, 6.123, 10.996], [8.876, 6.524, 10.491], [3.289, 8.769, 6.503], [4.272, 9.977, 7.022], [3.938, 7.218, 9.883], [10.246, 1.832, 11.63], [0.161, 9.026, 14.578], [1.027, 1.058, 5.884], [6.173, 3.462, 9.146], [3.034, 5.487, 8.069], [5.737, 2.429, 10.322], [7.544, 6.204, 6.792], [0.935, 7.69, 10.748], [8.376, 9.32, 8.033], [6.16, 0.982, 10.89], [8.858, 4.46, 13.834], [3.107, 3.1, 7.178], [0.102, 6.146, 7.014], [7.594, 2.522, 5.62], [7.888, 10.376, 5.752], [8.435, 3.36, 14.912], [9.104, 5.886, 6.485], [1.35, 9.315, 8.214], [0.661, 2.623, 12.757], [9.735, 10.387, 9.946], [0.492, 5.141, 10.877], [2.081, 4.222, 7.714], [1.308, 1.248, 7.489], [0.946, 4.78, 6.706], [2.177, 1.953, 5.106], [1.883, 3.149, 11.831], [8.712, 1.345, 7.813], [6.964, 10.442, 13.578], [7.343, 9.203, 6.753], [6.665, 4.953, 6.212], [4.861, 10.498, 11.003], [1.139, 9.95, 5.625], [6.801, 1.028, 12.397], [3.914, 5.678, 9.418], [8.544, 0.18, 8.937], [5.803, 9.532, 7.144], [6.145, 2.661, 7.683], [0.892, 7.412, 6.364], [7.179, 6.339, 8.371], [5.687, 0.304, 17.407], [1.489, 3.585, 9.1], [0.281, 0.461, 10.993], [2.012, 0.276, 8.601], [4.918, 3.121, 5.368], [3.155, 4.913, 10.621], [10.025, 1.533, 5.524], [1.675, 0.605, 10.158], [9.756, 9.976, 13.622], [5.181, 4.724, 9.075], [3.613, 2.255, 5.878], [3.68, 0.752, 12.976], [8.274, 9.491, 13.252], [2.056, 9.605, 22.046], [9.062, 7.933, 23.176], [0.323, 5.497, 21.568], [3.492, 0.887, 15.254], [9.056, 2.543, 20.998], [9.059, 1.866, 15.999], [9.072, 4.507, 22.073], [3.914, 4.065, 18.432], [5.536, 6.956, 19.166], [7.313, 6.688, 23.304], [2.853, 7.076, 16.876], [7.282, 1.222, 20.799], [5.561, 1.541, 22.75], [9.033, 4.994, 17.516], [7.312, 3.665, 20.516], [5.145, 2.24, 14.27], [2.057, 2.878, 18.772], [3.031, 0.398, 18.136], [3.804, 0.206, 22.583], [7.305, 0.205, 22.594], [5.56, 7.942, 23.169], [3.854, 8.44, 19.41], [3.792, 3.568, 20.542], [10.25, 3.864, 13.232], [0.875, 8.73, 18.506], [3.815, 9.128, 23.886], [5.503, 5.302, 17.877], [9.063, 1.537, 22.766], [0.022, 9.06, 16.753], [2.197, 1.663, 16.899], [4.573, 10.253, 19.03], [3.823, 5.5, 21.566], [3.656, 5.916, 19.538], [2.062, 1.541, 22.748], [0.305, 3.674, 20.503], [2.052, 7.034, 21.369], [5.6, 1.911, 16.214], [4.075, 0.95, 20.644], [8.723, 7.964, 16.75], [6.283, 8.671, 18.515], [1.96, 2.605, 20.975], [5.573, 4.514, 22.063], [6.223, 8.23, 15.559], [0.302, 0.203, 22.593], [5.553, 7.034, 21.364], [3.813, 6.686, 23.307], [2.978, 8.612, 15.014], [0.308, 9.123, 23.894], [4.89, 5.329, 12.994], [7.181, 9.372, 16.823], [7.302, 9.126, 23.894], [7.221, 5.949, 19.575], [2.072, 4.511, 22.064], [0.313, 6.682, 23.313], [7.261, 2.669, 16.922], [7.328, 5.498, 21.566], [3.882, 2.922, 16.755], [5.526, 2.875, 18.87], [1.244, 0.075, 16.123], [5.562, 9.606, 22.034], [2.052, 10.171, 14.162], [9.047, 2.923, 18.905], [0.228, 4.042, 18.397], [7.336, 4.076, 18.455], [5.628, 2.59, 21.018], [2.059, 7.937, 23.174], [9.149, 5.886, 14.524], [0.294, 2.586, 16.81], [0.323, 1.254, 20.818], [9.066, 7.03, 21.368], [9.056, 9.601, 22.048], [2.033, 7.444, 19.353], [5.771, 9.33, 13.523], [9.261, 6.278, 16.235], [3.27, 7.411, 15.516], [3.87, 6.137, 13.476], [3.864, 6.368, 14.876], [1.851, 4.964, 17.252], [6.168, 8.162, 14.197], [6.603, 7.099, 13.51], [2.904, 6.699, 12.766], [7.588, 4.711, 12.831], [0.7, 5.87, 19.481], [0.574, 6.86, 16.436], [3.923, 10.305, 11.946], [8.982, 10.455, 17.003], [2.716, 7.631, 11.213], [4.138, 1.399, 14.112], [1.733, 6.223, 16.782], [6.994, 0.477, 15.162], [3.009, 9.315, 12.07], [9.492, 0.894, 14.338]]}, "structure_after_r2SCAN": {"cell_angstrom": [10.5, 10.5, 29.0], "elements": "Si O Si O O O O Si Si Si O Si Si O O O O O Si O O O Si Si O O Si O O Si Si O Si O O O O O Si O O Si O O O O O Si Si O O O O Si Si O O O O O O Si Si O O O O Si O Si O O O Hf Hf O Hf Hf O Hf Hf O O O O O O O O O Hf Hf Hf O O O O O O O Hf Hf Hf Hf O O O O Hf O O O Hf O O Hf O O O O O Hf O O O O O Hf O O O O Hf O Hf Hf Hf Hf O O O O O Hf O Ga B B O O B O O O O O B O Ga B B O O O", "tags": "11111001000011011001110101010110000100111000010100101100000111001011101122211121121121111122211112121112121211111212221211212212111211111211122111111111111111111111", "positions_angstrom": [[7.563, 5.779, 9.851], [0.39, 10.039, 12.36], [1.749, 4.172, 10.604], [1.402, 1.665, 13.874], [7.207, 0.381, 9.808], [4.228, 0.771, 6.052], [3.615, 0.023, 8.407], [10.475, 6.504, 10.203], [8.544, 1.323, 6.168], [1.654, 8.799, 6.673], [7.317, 7.693, 6.15], [6.32, 3.353, 6.204], [6.404, 5.752, 12.56], [7.594, 4.141, 9.581], [10.498, 6.438, 8.594], [6.438, 6.11, 10.983], [8.871, 6.495, 10.492], [3.289, 8.769, 6.503], [4.272, 9.977, 7.022], [3.94, 7.229, 9.873], [10.281, 1.846, 11.651], [0.184, 9.011, 14.548], [1.027, 1.058, 5.884], [6.161, 3.456, 9.14], [3.034, 5.487, 8.069], [5.708, 2.419, 10.31], [7.544, 6.204, 6.792], [0.922, 7.669, 10.767], [8.376, 9.32, 8.033], [6.14, 0.964, 10.845], [8.865, 4.442, 13.806], [3.107, 3.1, 7.178], [0.102, 6.146, 7.014], [7.594, 2.522, 5.62], [7.888, 10.376, 5.752], [8.428, 3.328, 14.871], [9.104, 5.886, 6.485], [1.35, 9.315, 8.214], [0.704, 2.631, 12.773], [9.728, 10.418, 9.964], [0.484, 5.121, 10.873], [2.081, 4.222, 7.714], [1.308, 1.248, 7.489], [0.946, 4.78, 6.706], [2.177, 1.953, 5.106], [1.914, 3.163, 11.843], [8.712, 1.345, 7.813], [6.975, 10.399, 13.506], [7.343, 9.203, 6.753], [6.665, 4.953, 6.212], [4.855, 10.464, 10.958], [1.139, 9.95, 5.625], [6.799, 0.995, 12.346], [3.918, 5.687, 9.408], [8.544, 0.18, 8.937], [5.803, 9.532, 7.144], [6.145, 2.661, 7.683], [0.892, 7.412, 6.364], [7.179, 6.339, 8.371], [5.716, 0.294, 17.33], [1.507, 3.579, 9.105], [0.298, 0.484, 10.985], [2.012, 0.276, 8.601], [4.918, 3.121, 5.368], [3.147, 4.944, 10.621], [10.025, 1.533, 5.524], [1.69, 0.619, 10.159], [9.773, 9.959, 13.592], [5.176, 4.722, 9.079], [3.613, 2.255, 5.878], [3.677, 0.751, 12.908], [8.299, 9.466, 13.204], [2.121, 9.565, 21.97], [9.127, 7.894, 23.1], [0.388, 5.457, 21.492], [3.534, 0.871, 15.186], [9.123, 2.494, 20.915], [9.107, 1.864, 15.965], [9.136, 4.468, 21.998], [3.982, 4.03, 18.363], [5.591, 6.928, 19.086], [7.377, 6.649, 23.228], [2.888, 7.087, 16.861], [7.344, 1.172, 20.728], [5.625, 1.502, 22.674], [9.088, 4.974, 17.47], [7.386, 3.62, 20.452], [5.145, 2.256, 14.173], [2.115, 2.863, 18.705], [3.065, 0.405, 18.064], [3.868, 0.166, 22.507], [7.369, 0.166, 22.519], [5.624, 7.902, 23.094], [3.893, 8.411, 19.335], [3.854, 3.533, 20.491], [10.286, 3.861, 13.259], [0.907, 8.721, 18.485], [3.879, 9.088, 23.81], [5.569, 5.266, 17.804], [9.127, 1.498, 22.69], [0.043, 9.076, 16.733], [2.245, 1.659, 16.79], [4.597, 10.23, 18.932], [3.888, 5.461, 21.49], [3.723, 5.876, 19.469], [2.126, 1.502, 22.672], [0.363, 3.621, 20.441], [2.116, 6.995, 21.294], [5.652, 1.88, 16.095], [4.123, 0.913, 20.572], [8.758, 7.959, 16.709], [6.322, 8.652, 18.459], [2.026, 2.566, 20.895], [5.638, 4.474, 21.987], [6.255, 8.23, 15.513], [0.366, 0.164, 22.517], [5.618, 6.994, 21.288], [3.877, 6.647, 23.231], [3.034, 8.634, 15.002], [0.373, 9.084, 23.819], [4.908, 5.304, 12.992], [7.213, 9.366, 16.773], [7.367, 9.087, 23.819], [7.265, 5.915, 19.513], [2.136, 4.472, 21.989], [0.378, 6.643, 23.237], [7.289, 2.626, 16.886], [7.392, 5.458, 21.49], [3.955, 2.899, 16.693], [5.584, 2.852, 18.834], [1.279, 0.052, 16.1], [5.626, 9.567, 21.958], [2.081, 10.14, 14.091], [9.11, 2.876, 18.829], [0.286, 4.016, 18.336], [7.391, 4.04, 18.389], [5.692, 2.562, 20.948], [2.123, 7.897, 23.099], [9.141, 5.866, 14.5], [0.353, 2.598, 16.734], [0.385, 1.199, 20.743], [9.13, 6.991, 21.292], [9.121, 9.561, 21.973], [2.088, 7.416, 19.255], [5.792, 9.281, 13.455], [9.307, 6.277, 16.197], [3.314, 7.429, 15.494], [3.897, 6.126, 13.464], [3.901, 6.379, 14.863], [1.906, 4.952, 17.181], [6.193, 8.13, 14.151], [6.637, 7.057, 13.491], [2.925, 6.686, 12.761], [7.604, 4.677, 12.794], [0.76, 5.83, 19.425], [0.616, 6.855, 16.398], [3.91, 10.29, 11.892], [9.004, 10.461, 16.966], [2.708, 7.601, 11.2], [4.147, 1.404, 14.031], [1.776, 6.215, 16.735], [6.998, 0.447, 15.084], [3.002, 9.298, 12.049], [9.515, 0.868, 14.318]]}, "run_times": ["melt and quench of 2 cells with the learned potential PET-MAD, 64 runs (164 atoms): 2,203 to 5,410 s each on 4 vCPUs (AMD EPYC, Intel Xeon).", "r²SCAN relaxation, 128 runs (164 atoms): 99 to 746 s each on 16 vCPUs (AMD EPYC, Intel Xeon).", "HSE06 single point, 4 runs (164 atoms): 382 to 985 s each on 16 vCPUs (AMD EPYC, Intel Xeon)."]}